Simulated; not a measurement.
{"step": "CHCCCH2CHCO* → CHCH2CCCH* + CO*", "face": "Rh(211)", "about": "Part of a network of reactions for the thermal atomic layer deposition of Rh on itself. The slab was cut from the crystal at rev-vdW-DF2's lattice (a = 3.811 Å), and is 8.4 Å thick, with its lowest 50% of atoms held. It has (111) terraces three atoms wide, between (100) steps. In rev-vdW-DF2's tests of this slab with Cl, CO and an adatom, a finer k-mesh than the energies' moved an energy of adsorption by up to 0.02 eV (1.3%), a wider cell (where the site was the same) by 0.006 eV (0.4%), and more held layers by 0.03 eV (1.7%), where the percentages are of those energies' mean size. The clean slab has no moment in rev-vdW-DF2, but r²SCAN+rVV10 has a magnetic state that is 2 meV an atom lower, which isn't used.", "method": "Plane-wave PAW DFT in our DFT code. rev-vdW-DF2 made the structures and vibrations, from starts that learned potentials proposed, and r²SCAN+rVV10, optB88-vdW and RPBE are single points on those structures. optB88-vdW is close kin to rev-vdW-DF2, so their agreement shows little, and RPBE has no dispersion, so it binds large fragments too weakly. A star marks what is adsorbed. Each fragment is alone in its cell on a clean face, where a film that grows is crowded and rough. Energies are electronic, with no zero-point energy unless they say so. The slab is Rh72, with its lowest 36 atoms held, in a cell of 1.07 nm² by 25 Å, with a dipole correction. Its k-mesh is 2×2 shifted for structures and 3×3 for energies, which are extrapolated from a Gaussian smearing of 0.2 eV. Each energy had a search for lower electronic states. rev-vdW-DF2's also tested for a magnet, and the other methods have spin only where it found one. Wavenumbers are with the slab held still, so by the reduced mass the stretch of a bond to one of its atoms is too low, by up to about half where that atom is much the lighter. Reactants and products are each at their lowest found, and apart, from runs that aren't among those timed here. Atoms count as bonded within 1.22 times the sum of their covalent radii plus 0.1 Å, and hollows of different stacking aren't told apart.", "search": "The learned potential PET-MAD began 18 scans and 40 guesses with the bonds half made, and refined the lowest, which it also tried at 24 other places. Another learned potential climbed from 32 copies of the lowest tops. DFT tried 2 of the lowest paths, and a lower one may exist. Moves between sites and conformers are taken to be faster than the step. One calculator jumped between all these structures, which is the likely cause of any warning on its trajectory's energy.", "known_errors": ["Against 15 barriers of small molecules on Ru, Rh, Ir and NiAl, derived from measurements (three are those of functionals that match molecular beams, one of them RPBE), the mean absolute error was 0.41 eV (46% of the mean size) in rev-vdW-DF2, 0.50 (55%) in r²SCAN+rVV10, 0.35 (39%) in optB88-vdW and 0.16 (18%) in RPBE. On average rev-vdW-DF2 put the 7 from the gas 0.56 eV (77%) too low, the 5 splittings on the surface 0.29 eV (31%) too low and the 3 recombinations 0.28 eV (22%) too high. In rev-vdW-DF2, 29 differences between them of over 0.2 eV (0.87 on average) were 58% off, and 86% had the right sign. So rev-vdW-DF2 missed our pass mark (0.2 eV and 25%, with differences under 50% off and 85% right in sign). RPBE met it. Trends between faces are barely tested. No measured case had a halogen, a precursor or a large ligand, or was on Mo or a silicide.", "A random 162 steps were searched again on PET-MAD alone, about three times as hard and from another seed. In rev-vdW-DF2 its top was over 0.1 eV lower (about 14% of a typical barrier) in 24, and that much higher in 11. Only 10 of the lower ones were converged saddles that lead to the products, and those were at most 0.5 eV lower.", "As a test of the program alone, VASP made r²SCAN+rVV10 single points on the same structures for 1099 steps of smaller fragments without spin. Its barriers differed from our DFT code's by a mean 0.004 eV (0.6% of their mean size), and by at most 0.03."], "outcome": "The top is a saddle that was converged on DFT's forces, with a negative curvature along its mode. DFT relaxations from its two sides gave the structures before and after it. Those could stop at 0.05 eV/Å, so either may be a shelf and no true minimum.", "top_above_the_reactants_eV": {"rev-vdW-DF2": 0.43, "r²SCAN+rVV10": 0.44, "optB88-vdW": 0.45, "RPBE": 0.37, "range": "0.08 eV, 19% of their mean size (0.02 eV without RPBE)"}, "reaction_energy_eV": {"rev-vdW-DF2": -0.61, "r²SCAN+rVV10": -0.72, "optB88-vdW": -0.59, "RPBE": -0.51, "range": "0.21 eV, 35% of their mean size (0.13 eV without RPBE)", "signs": "agree"}, "rates": {"about": "By transition-state theory, at kT/h over the highest in free energy of the top and the two sides, with no tunnelling, diffusion or count of equivalent paths. Where two fragments meet, a constant is per site, and is to be multiplied by both coverages. The adsorbate's atoms vibrate harmonically on a rigid slab, with imaginary modes and those under 50 cm⁻¹ raised to that, which understates the entropy of what is loosely bound.", "°C": [200, 300, 400], "forward": {"rev-vdW-DF2_zero_point_change_to_the_top_eV": -0.06, "rev-vdW-DF2_prefactor_over_the_top_at_300_°C_per_s": "1.0e+13", "log10_rate_constant_per_s": {"rev-vdW-DF2": [8.9, 9.7, 10.2], "r²SCAN+rVV10": [8.9, 9.6, 10.2], "optB88-vdW": [8.8, 9.6, 10.1], "RPBE": [9.6, 10.3, 10.7], "range": [0.8, 0.7, 0.6], "range_without_RPBE": [0.1, 0.1, 0.1]}}, "backward": {"rev-vdW-DF2_zero_point_change_to_the_top_eV": 0.01, "rev-vdW-DF2_prefactor_over_the_top_at_300_°C_per_s": "5.9e+12", "log10_rate_constant_per_s": {"rev-vdW-DF2": [1.5, 3.5, 4.9], "r²SCAN+rVV10": [0.3, 2.5, 4.0], "optB88-vdW": [1.6, 3.6, 4.9], "RPBE": [3.3, 5.0, 6.1], "range": [3.0, 2.5, 2.1], "range_without_RPBE": [1.3, 1.1, 0.9]}}}, "in_rev-vdW-DF2": {"apart": {"CHCCCH2CHCO*": "C to 2 Rh (×4); C to 1 Rh; O to 1 Rh", "CHCH2CCCH*": "C to 2 Rh (×4)", "CO*": "C to 2 Rh"}, "along_the_path": {"before": {"eV_against_the_top_on_the_structures_mesh": -0.44, "parting_C8–C10_Å": 1.43, "bonded": "C to 2 Rh (×4); C to 1 Rh; O to 1 Rh"}, "top": {"eV_against_the_top_on_the_structures_mesh": 0.0, "parting_C8–C10_Å": 1.78, "bonded": "C to 2 Rh (×4); C to 1 Rh"}, "after": {"eV_against_the_top_on_the_structures_mesh": -1.04, "parting_C8–C10_Å": 3.03, "bonded": "C to 2 Rh (×5)"}}, "at_the_top": {"bonds_to_the_slab_Å": {"C1–Rh(s)": [2.08, 2.1], "C3–Rh(s)": [2.05, 2.24], "C4–Rh(s)": [2.04, 2.11], "C8–Rh(s)": [2.08, 2.3], "C10–Rh(s)": [1.86]}, "own_bonds_Å": {"C1–C3": 1.44, "C3–C4": 1.41, "C4–C5": 1.51, "C5–C8": 1.56, "C8–C10": 1.78, "C10–O11": 1.18}, "bader_charge_e": -0.73, "bader_charges_e": {"C1": -0.22, "C3": -0.2, "C4": -0.18, "C5": 0.07, "C8": -0.22, "C10": 0.91, "O11": -1.09}, "work_function_eV": {"clean": 5.15, "with_it": 4.92}, "d_band_centre_of_the_bonded_atoms_when_clean_eV": -1.71, "largest_move_of_a_slab_atom_Å": 0.26, "wavenumbers_cm-1": "406i 53 130 177 247 261 318 337 366 390 421 434 474 500 586 632 681 805 838 889 912 1030 1037 1116 1146 1237 1352 1383 1828 2890 2914 2924 2941", "structure_Å": "C1 0.00 0.00 1.05; H2 -0.12 -0.02 2.15; C3 1.20 0.57 0.51; C4 2.49 1.06 0.82; C5 3.28 1.40 2.06; H6 3.50 0.48 2.62; H7 2.69 2.05 2.73; C8 4.59 2.18 1.71; H9 4.87 2.93 2.47; C10 5.97 1.09 2.00; O11 6.16 0.56 3.04; Rh(s) -1.89 -0.04 0.12; Rh(s) 0.03 -1.82 0.06; Rh(s) 1.40 -0.11 -1.42; Rh(s) 1.75 2.45 -0.58; Rh(s) 3.79 0.71 -0.70; Rh(s) 4.22 3.36 0.04; Rh(s) 6.20 1.51 0.20"}}, "run_times": ["a search for a fragment's poses with the learned potential PET-MAD (83 atoms): 771 s on 16 vCPUs (AMD EPYC).", "a search for a step's saddles with the learned potential PET-MAD (83 atoms): 1,474 s on 16 vCPUs (Intel Xeon).", "rev-vdW-DF2 search for a saddle and its ends in our DFT code, with the learned potential PET-MAD choosing the steps (83 atoms): 695 s on 16 vCPUs (AMD EPYC).", "rev-vdW-DF2 relaxation of a slab in our DFT code (72 atoms): 34 s on 16 vCPUs (AMD EPYC).", "rev-vdW-DF2 single point on a slab in our DFT code, with a search for lower electronic states, 3 runs (72 to 83 atoms): 25 to 363 s each on 16 vCPUs (AMD EPYC).", "r²SCAN+rVV10 single point on a slab in our DFT code, with a search for lower electronic states, 2 runs (72 to 83 atoms): 122 to 158 s each on 16 vCPUs (AMD EPYC).", "optB88-vdW single point on a slab in our DFT code, with a search for lower electronic states, 2 runs (72 to 83 atoms): 38 to 71 s each on 16 vCPUs (AMD EPYC).", "RPBE single point on a slab in our DFT code, with a search for lower electronic states, 2 runs (72 to 83 atoms): 29 to 78 s each on 16 vCPUs (AMD EPYC, Intel Xeon).", "searches for saddles and their ends with a learned potential, and not DFT (83 atoms): 21 s on one shared H100.", "rev-vdW-DF2 force constants of an adsorbate by finite differences in our DFT code, 2 runs (83 atoms): 562 to 641 s each on 16 vCPUs (AMD EPYC)."]}